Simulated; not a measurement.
{"material": "amorphous La₂Hf₂O₇", "defect": "interstitial N", "method": "These results are calculated by density functional theory, in the hybrid HSE06 unless a key names another functional. The film is modelled by 6 periodic cells, with no surface, which were chosen from 8 for a low energy and a wide gap. First the learned potential PET-MAD-S 1.6 quenched them from the melt at about 80 K/ps, with springs to keep hot anions from pairing. r²SCAN then aged each by keeping whichever of over 100 local disturbances lowered it, and r²SCAN+rVV10 relaxed it to zero stress. Plain r²SCAN then relaxed its atoms once more. Each site is a random hollow of a cell. The film only relaxes about the defect, and isn't melted or annealed with it, so an impurity that was there during growth may be bonded otherwise. The search can move the defect by a bond or more, and to another place at each charge. Our plane-wave PAW DFT code relaxed each charge at fixed volume and spin, first in r²SCAN (500 eV) from distorted starts and from the neighbouring charges' structures, and then in HSE06 (450 eV) from the best of those, at Γ. Spin–orbit coupling and zero-point motion are left out. Charged cells have Kumagai and Oba's correction, and vertical levels that of Gake et al., both in our own code, with the film's dielectric constants from perturbation theory in r²SCAN, at Γ in one to three of its cells.", "known_error": "In our tests, mostly on vacancies, H and main-group guests in oxides and nitrides, a site's thermodynamic level in HSE06 moved by 0.05 eV in VASP at the same structures (root mean square), by 0.2 in a cell four times as large, and by 0.2 with 60% more starts, which moved a mean of six sites by 0.1. Most hardly moved, and a few by 1 eV or more. Those starts moved HSE06's vertical levels by 0.4 eV, and formation energies in both HSE06 and r²SCAN by 0.2, apart from two sites in Si₃N₄. Where we compared them, HSE06's gaps of such cells lay from about 1.5 eV under measured ones (SiO₂ and AlN) to about 1 over (Nb₂O₅), so whether a level near an edge is in a real film's gap isn't settled.", "check_against_measurements": "In HSE06, eleven vertical levels in amorphous oxides were 0.9 eV from measured absorption, photoemission and detrapping energies (root mean square), which misses our bar of 0.6, though an absorption also has the attraction that these leave out. The error in a change was 1.2 eV, against 2.1 for predicting none. HSE06's thermodynamic levels in two silicate glasses failed against redox potentials in melts: under 80% of pairs were in order, and changes were worse than predicting none. A melt compensates each charge and these cells don't, and the errors follow the defect's charge, by about 1 eV for each unit.", "definitions": "A level is the Fermi level at which two relaxed charges are equal in energy, whatever barrier lies between them. A vertical level keeps the atoms of its first charge, and has no attraction between electron and hole. Each method's edges are its own highest filled and lowest empty levels of the same cell with nothing added. They can be tail states, and they and the film's own traps can lie on the miscoordinated atoms that a fast quench leaves. U is the level at which a charge gains an electron less that at which it loses one. It is given only at sites where every carrier is on or beside the defect, so its mean needn't be the difference of the mean levels. A carrier counts as spread if under about half of it lies in a sphere of 15 atoms' volume. So small a cell can't hold a shallow, hydrogen-like state. A state with no unpaired electron is spin-restricted. Each method has its own state of each charge, which is the lowest that it found, except that one with a spread carrier has to be 0.7 eV lower to count, and one with a carrier trapped elsewhere 0.5 eV. Charges that weren't tried can be lower, as the film itself can trap further carriers. A bond is any contact within 0.45 Å of the covalent radii's sum that no third atom bridges at over 80°. Formation energies have the Fermi level at the method's own valence edge, and exchange atoms with N₂ molecules. They leave out what the glass itself gained, where undoing the defect shows a gain. An atom's spin or share is that in its Voronoi cell.", "charges_tried": ["+1", "0", "−1", "−2", "−3"], "site": "4 of 6", "place_angstrom": [9.17, 9.87, 8.18], "the_host_cells_atoms_by_number_of_bonds_in_r2scan": {"Hf": {"5": 1, "6": 17, "7": 2}, "La": {"6": 4, "7": 8, "8": 8}, "O": {"3": 20, "4": 45, "5": 5}}, "structure_before_relaxing_made_from_the_r2scan_host": {"lattice_angstrom": [[12.115, -0.033, -0.214], [-0.045, 11.335, 0.431], [-0.214, 0.438, 11.78]], "positions_angstrom": {"Hf1": [11.78, 10.47, 8.44], "Hf2": [11.48, 3.93, 7.73], "Hf3": [9.58, 3.86, 5.01], "Hf4": [0.79, 9.04, 11.22], "Hf5": [2.85, 4.09, 6.02], "Hf6": [7.45, 6.61, 6.14], "Hf7": [3.9, 0.92, 6.34], "Hf8": [0.33, 4.53, 2.94], "Hf9": [9.49, 1.21, 7.01], "Hf10": [3.72, 2.42, 3.08], "Hf11": [0.78, 6.91, 5.06], "Hf12": [2.95, 10.09, 8.84], "Hf13": [5.0, 4.72, 8.55], "Hf14": [10.8, 7.06, 7.2], "Hf15": [3.25, 10.85, 0.73], "Hf16": [1.59, 2.28, 0.96], "Hf17": [5.7, 8.06, 9.37], "Hf18": [6.61, 2.56, 7.28], "Hf19": [8.45, 10.87, 1.61], "Hf20": [7.06, 6.31, 0.39], "La21": [6.86, 10.0, 6.96], "La22": [9.32, 9.34, 10.6], "La23": [10.02, 10.01, 4.84], "La24": [6.19, 8.54, 3.3], "La25": [4.07, 7.78, 6.28], "La26": [6.25, 0.02, 9.93], "La27": [6.33, 4.81, 3.33], "La28": [10.46, 1.84, 10.33], "La29": [0.29, 1.5, 4.88], "La30": [9.88, 6.97, 2.95], "La31": [3.67, 7.39, 0.85], "La32": [7.24, 1.2, 3.9], "La33": [8.31, 4.99, 9.38], "La34": [9.49, 2.85, 1.51], "La35": [5.47, 3.1, 11.91], "La36": [1.91, 6.31, 9.0], "La37": [11.8, 10.57, 1.74], "La38": [2.81, 10.19, 4.06], "La39": [11.21, 5.88, 11.34], "La40": [2.29, 2.3, 9.07], "O41": [7.58, 1.0, 8.11], "O42": [5.24, 6.16, 1.79], "O43": [2.29, 2.12, 6.02], "O44": [8.21, 2.67, 5.99], "O45": [6.75, 4.71, 7.19], "O46": [4.05, 3.92, 4.35], "O47": [6.97, 4.8, 12.55], "O48": [9.63, 3.07, 8.34], "O49": [9.87, 9.27, 2.55], "O50": [8.52, 11.35, 6.06], "O51": [7.59, 1.73, 12.24], "O52": [6.16, 7.61, 7.41], "O53": [1.59, 9.38, 1.24], "O54": [10.88, 2.55, 6.19], "O55": [3.54, 2.99, 1.12], "O56": [4.48, 3.05, 7.15], "O57": [9.78, 11.3, 12.07], "O58": [3.11, 10.34, 6.75], "O59": [7.2, 10.55, 3.19], "O60": [10.81, 5.15, 6.13], "O61": [11.02, 7.76, 5.17], "O62": [11.36, 5.74, 8.77], "O63": [7.73, 6.93, 2.14], "O64": [3.67, 7.91, 8.76], "O65": [8.89, 6.51, 7.61], "O66": [11.16, 8.19, 11.64], "O67": [5.08, 9.94, 8.79], "O68": [8.05, 8.41, 5.41], "O69": [10.08, 0.16, 8.59], "O70": [0.92, 4.24, 1.02], "O71": [11.79, 10.57, 10.49], "O72": [5.17, 9.45, 5.15], "O73": [1.14, 8.99, 9.14], "O74": [6.03, 5.98, 9.76], "O75": [3.68, 5.57, 7.15], "O76": [4.15, 9.44, 2.09], "O77": [1.37, 4.11, 7.54], "O78": [9.55, 0.65, 2.72], "O79": [3.93, 0.82, 4.26], "O80": [6.22, 3.16, 9.29], "O81": [11.11, 11.31, 6.64], "O82": [1.38, 11.53, 8.6], "O83": [5.44, 8.06, 11.37], "O84": [8.5, 6.93, 11.04], "O85": [0.31, 10.76, 4.24], "O86": [9.7, 4.05, 11.02], "O87": [10.61, 5.0, 1.75], "O88": [2.54, 0.59, 1.94], "O89": [2.93, 9.93, 10.95], "O90": [0.16, 6.55, 3.17], "O91": [1.44, 4.99, 4.81], "O92": [0.82, 7.02, 7.06], "O93": [1.57, 7.12, 11.24], "O94": [8.52, 5.58, 4.7], "O95": [7.6, 9.7, 0.21], "O96": [7.38, 9.25, 9.27], "O97": [3.92, 0.7, 8.39], "O98": [11.09, 3.34, 3.69], "O99": [11.78, 1.6, 0.8], "O100": [5.69, 2.5, 2.6], "O101": [1.88, 1.43, 11.23], "O102": [4.89, 11.77, 0.14], "O103": [10.6, 8.78, 8.16], "O104": [5.83, 6.6, 4.84], "O105": [2.37, 7.94, 4.63], "O106": [1.59, 2.78, 3.08], "O107": [3.48, 4.38, 9.75], "O108": [12.21, 2.99, 9.39], "O109": [5.9, 1.05, 6.05], "O110": [8.31, 3.3, 3.45], "N111": [9.17, 9.87, 8.18]}}, "gap_in_hse06_ev": 5.4, "gap_in_r2scan_ev": 4.3, "levels": [{"charges": "+1/0", "above_valence_edge_in_hse06_ev": 2.23, "below_conduction_edge_in_hse06_ev": 3.17, "above_valence_edge_in_r2scan_ev": 1.45}, {"charges": "0/−1", "above_valence_edge_in_hse06_ev": 2.39, "below_conduction_edge_in_hse06_ev": 3.02, "above_valence_edge_in_r2scan_ev": 1.54}, {"charges": "−1/−2", "above_valence_edge_in_hse06_ev": 2.67, "below_conduction_edge_in_hse06_ev": 2.74, "above_valence_edge_in_r2scan_ev": 1.74}, {"charges": "−2/−3", "above_valence_edge_in_hse06_ev": 2.25, "below_conduction_edge_in_hse06_ev": 3.15, "above_valence_edge_in_r2scan_ev": 1.51}, {"charges": "−1/−3", "above_valence_edge_in_hse06_ev": 2.46, "below_conduction_edge_in_hse06_ev": 2.94, "above_valence_edge_in_r2scan_ev": 1.63}], "vertical_levels": [{"from_charge": "+1", "to_charge": "0", "above_valence_edge_in_hse06_ev": 3.66, "below_conduction_edge_in_hse06_ev": 1.74}, {"from_charge": "0", "to_charge": "+1", "above_valence_edge_in_hse06_ev": 0.82, "below_conduction_edge_in_hse06_ev": 4.59}, {"from_charge": "0", "to_charge": "−1", "above_valence_edge_in_hse06_ev": 3.9, "below_conduction_edge_in_hse06_ev": 1.5}, {"from_charge": "−1", "to_charge": "0", "above_valence_edge_in_hse06_ev": 0.86, "below_conduction_edge_in_hse06_ev": 4.55}, {"from_charge": "−2", "to_charge": "−1", "above_valence_edge_in_hse06_ev": 0.59, "below_conduction_edge_in_hse06_ev": 4.82}, {"from_charge": "−2", "to_charge": "−3", "above_valence_edge_in_hse06_ev": 3.54, "below_conduction_edge_in_hse06_ev": 1.86}, {"from_charge": "−3", "to_charge": "−2", "above_valence_edge_in_hse06_ev": 1.14, "below_conduction_edge_in_hse06_ev": 4.26}], "u_by_charge_in_hse06_ev": {"0": 0.15, "−1": 0.28, "−2": -0.41}, "states_in_hse06": [{"charge": "+1", "unpaired_electrons": 2, "carriers": "on or beside the defect", "lowest_of_the_charges_tried_at_fermi_levels": "below 2.23 eV", "formation_energy_in_hse06_ev": 1.16, "formation_energy_in_r2scan_ev": 1.79, "correction_included_in_hse06_ev": 0.14, "bonds_of_the_added_N": "O at 1.23, Hf at 2.36, La at 2.69 Å", "new_bonds_between_anions": ["O68–N111 at 1.23 Å"], "atoms_with_most_spin": [{"atom": "N111", "spin": 1.19}, {"atom": "O68", "spin": 0.6, "from_the_added_atom_angstrom": 1.2, "bonds": "N at 1.23, La at 2.60, La at 2.62, La at 2.71 Å"}], "other_minima": [{"uncorrected_energy_over_this_in_hse06_ev": 0.6, "unpaired_electrons": 0}], "unpaired_electrons_tried_in_either_method": [0, 2], "starts": {"HSE06": 2, "r²SCAN": 26}, "largest_force_ev_per_angstrom": 0.019, "relaxed_positions_of_atoms_that_moved_over_0.15_angstrom": {"Hf6": [7.31, 6.29, 6.34], "Hf13": [4.92, 4.62, 8.64], "La21": [6.83, 10.11, 7.1], "La23": [10.28, 10.16, 4.78], "La24": [6.09, 8.58, 3.18], "La30": [9.96, 7.06, 2.83], "La35": [5.54, 3.0, 12.01], "O42": [5.24, 6.3, 1.88], "O49": [10.02, 9.35, 2.49], "O68": [8.34, 8.45, 4.51], "O72": [5.35, 9.44, 5.17], "N111": [8.32, 8.33, 5.73]}}, {"charge": "0", "unpaired_electrons": 1, "carriers": "on or beside the defect", "lowest_of_the_charges_tried_at_fermi_levels": "above 2.23 eV and below 2.39 eV", "formation_energy_in_hse06_ev": 3.4, "formation_energy_in_r2scan_ev": 3.24, "bonds_of_the_added_N": "O at 1.34, Hf at 2.25, La at 2.63, Hf at 2.87 Å", "new_bonds_between_anions": ["O68–N111 at 1.34 Å"], "atoms_with_most_spin": [{"atom": "N111", "spin": 0.63}, {"atom": "O68", "spin": 0.25, "from_the_added_atom_angstrom": 1.3, "bonds": "N at 1.34, La at 2.43, La at 2.56, La at 2.63 Å"}], "other_minima": [{"uncorrected_energy_over_this_in_hse06_ev": 0.23, "unpaired_electrons": 1}], "unpaired_electrons_tried_in_either_method": [1, 3], "starts": {"HSE06": 3, "r²SCAN": 29}, "largest_force_ev_per_angstrom": 0.018, "relaxed_positions_of_atoms_that_moved_over_0.15_angstrom": {"Hf6": [7.36, 6.39, 6.29], "O59": [7.06, 10.62, 3.02], "O65": [8.87, 6.36, 7.71], "O68": [8.35, 8.46, 4.54], "O72": [5.39, 9.44, 5.22], "N111": [8.46, 8.3, 5.86]}}, {"charge": "−1", "unpaired_electrons": 0, "carriers": "on or beside the defect", "lowest_of_the_charges_tried_at_fermi_levels": "above 2.39 eV and below 2.46 eV", "formation_energy_in_hse06_ev": 5.78, "formation_energy_in_r2scan_ev": 4.77, "correction_included_in_hse06_ev": 0.02, "bonds_of_the_added_N": "O at 1.49, Hf at 2.13, Hf at 2.35, La at 2.55, La at 2.61 Å", "new_bonds_between_anions": ["O68–N111 at 1.49 Å"], "other_minima": [{"uncorrected_energy_over_this_in_hse06_ev": 0.07, "unpaired_electrons": 0}, {"uncorrected_energy_over_this_in_hse06_ev": 0.16, "unpaired_electrons": 0}, {"uncorrected_energy_over_this_in_hse06_ev": 1.01, "unpaired_electrons": 2}], "unpaired_electrons_tried_in_either_method": [0, 2], "starts": {"HSE06": 4, "r²SCAN": 34}, "largest_force_ev_per_angstrom": 0.012, "relaxed_positions_of_atoms_that_moved_over_0.15_angstrom": {"Hf14": [10.59, 7.15, 7.1], "La33": [8.23, 4.88, 9.5], "O65": [8.9, 6.18, 7.76], "O68": [8.23, 8.33, 4.87], "O92": [0.66, 7.09, 7.07], "O103": [10.66, 8.7, 8.36], "N111": [8.71, 8.31, 6.28]}}, {"charge": "−2", "unpaired_electrons": 1, "carriers": "on or beside the defect", "formation_energy_in_hse06_ev": 8.45, "formation_energy_in_r2scan_ev": 6.52, "correction_included_in_hse06_ev": 0.06, "bonds_of_the_added_N": "Hf at 2.08, Hf at 2.42, La at 2.45, La at 2.55 Å", "atoms_with_most_spin": [{"atom": "N111", "spin": 0.78}], "other_minima": [{"uncorrected_energy_over_this_in_hse06_ev": 2.09, "unpaired_electrons": 1, "carriers": "some trapped elsewhere in the film"}], "unpaired_electrons_tried_in_either_method": [1], "starts": {"HSE06": 2, "r²SCAN": 28}, "largest_force_ev_per_angstrom": 0.011, "relaxed_positions_of_atoms_that_moved_over_0.15_angstrom": {"Hf1": [11.9, 10.44, 8.23], "Hf2": [11.47, 3.84, 7.53], "Hf7": [3.76, 0.9, 6.47], "Hf10": [3.56, 2.27, 3.1], "Hf11": [0.59, 6.92, 5.17], "Hf16": [1.6, 2.6, 0.69], "La21": [6.67, 10.14, 6.99], "La22": [9.39, 9.4, 10.43], "La23": [9.87, 9.89, 4.78], "La26": [6.49, 0.17, 10.04], "La28": [10.81, 1.87, 10.21], "La29": [0.42, 1.38, 5.01], "La30": [10.08, 7.13, 1.85], "La37": [11.88, 10.88, 1.81], "La38": [2.79, 10.06, 3.86], "La39": [11.55, 5.63, 11.2], "La40": [2.22, 2.46, 9.11], "O41": [7.5, 0.95, 7.96], "O43": [2.2, 2.27, 6.33], "O46": [4.0, 3.79, 4.42], "O49": [10.0, 9.39, 2.45], "O52": [6.08, 7.74, 7.39], "O54": [10.76, 2.56, 6.0], "O57": [9.91, 11.52, 12.06], "O58": [4.0, 10.19, 7.0], "O59": [7.36, 10.45, 3.19], "O61": [10.95, 7.89, 5.42], "O62": [11.19, 5.56, 8.74], "O67": [5.11, 10.02, 9.4], "O68": [7.89, 8.5, 5.44], "O69": [12.11, 1.99, 8.26], "O70": [1.23, 4.58, 1.26], "O71": [11.86, 10.67, 10.25], "O72": [4.87, 9.34, 4.72], "O74": [6.18, 6.01, 9.73], "O76": [4.14, 9.35, 1.91], "O77": [1.37, 4.3, 7.7], "O79": [3.23, 0.78, 4.48], "O81": [10.99, 11.27, 6.56], "O82": [1.57, 11.03, 7.66], "O84": [8.57, 6.96, 11.26], "O86": [9.78, 3.93, 10.94], "O87": [10.77, 4.9, 1.51], "O88": [2.75, 0.58, 1.91], "O90": [-0.12, 6.54, 3.33], "O94": [8.32, 5.49, 4.79], "O95": [7.78, 9.66, 0.17], "O96": [7.46, 9.25, 9.13], "O97": [3.65, 0.7, 8.49], "O99": [11.86, 1.84, 0.85], "O100": [5.58, 2.31, 2.71], "O103": [10.72, 8.75, 8.28], "O105": [2.16, 7.99, 4.77], "O108": [12.85, 3.75, 10.48], "O109": [5.74, 1.12, 5.93], "N111": [9.84, 11.4, 9.09]}}, {"charge": "−3", "unpaired_electrons": 0, "lowest_of_the_charges_tried_at_fermi_levels": "above 2.46 eV", "formation_energy_in_hse06_ev": 10.7, "formation_energy_in_r2scan_ev": 8.03, "correction_included_in_hse06_ev": 0.31, "bonds_of_the_added_N": "Hf at 1.97, Hf at 2.20, La at 2.41, La at 2.46 Å", "unpaired_electrons_tried_in_either_method": [0], "starts": {"HSE06": 2, "r²SCAN": 15}, "largest_force_ev_per_angstrom": 0.026, "relaxed_positions_of_atoms_that_moved_over_0.15_angstrom": {"Hf1": [11.84, 10.52, 8.3], "Hf2": [11.47, 3.83, 7.52], "Hf7": [3.7, 0.9, 6.49], "Hf10": [3.55, 2.27, 3.12], "Hf11": [0.56, 6.92, 5.18], "Hf16": [1.6, 2.61, 0.71], "Hf18": [6.51, 2.57, 7.16], "La21": [6.62, 10.14, 6.97], "La22": [9.4, 9.51, 10.37], "La23": [9.85, 9.88, 4.78], "La26": [6.46, 0.19, 10.01], "La28": [10.82, 1.78, 10.14], "La29": [0.38, 1.37, 4.99], "La30": [10.06, 7.13, 1.8], "La33": [8.45, 4.88, 9.35], "La35": [5.44, 3.03, 12.04], "La37": [11.86, 10.83, 1.77], "La38": [2.78, 10.06, 3.87], "La39": [11.55, 5.62, 11.2], "La40": [2.25, 2.49, 9.13], "O41": [7.4, 0.95, 7.93], "O43": [2.16, 2.29, 6.32], "O44": [8.09, 2.66, 5.87], "O46": [3.99, 3.79, 4.43], "O49": [9.97, 9.37, 2.44], "O50": [8.38, 11.29, 6.01], "O52": [6.06, 7.73, 7.39], "O54": [10.74, 2.54, 6.02], "O57": [9.87, 11.49, 12.02], "O58": [3.93, 10.18, 7.01], "O59": [7.34, 10.45, 3.18], "O61": [10.93, 7.9, 5.45], "O62": [11.17, 5.55, 8.74], "O67": [5.1, 10.01, 9.37], "O68": [7.86, 8.48, 5.42], "O69": [12.19, 2.06, 8.28], "O70": [1.21, 4.6, 1.28], "O71": [12.02, 10.73, 10.37], "O72": [4.88, 9.34, 4.76], "O74": [6.2, 6.02, 9.75], "O76": [4.17, 9.34, 1.94], "O77": [1.38, 4.34, 7.7], "O79": [3.16, 0.77, 4.5], "O81": [10.99, 11.24, 6.52], "O82": [1.57, 11.09, 7.72], "O84": [8.58, 6.92, 11.29], "O86": [9.79, 3.92, 10.93], "O87": [10.76, 4.88, 1.52], "O88": [2.81, 0.56, 1.93], "O90": [-0.16, 6.54, 3.35], "O92": [0.73, 6.98, 7.19], "O94": [8.3, 5.47, 4.8], "O95": [7.74, 9.68, 0.15], "O96": [7.45, 9.25, 9.13], "O97": [3.67, 0.71, 8.52], "O99": [11.88, 1.8, 0.84], "O100": [5.57, 2.31, 2.72], "O103": [10.74, 8.76, 8.34], "O105": [2.13, 7.98, 4.78], "O107": [3.6, 4.45, 9.83], "O108": [12.9, 3.79, 10.5], "O109": [5.66, 1.13, 5.9], "N111": [9.95, 11.41, 9.0]}}]}